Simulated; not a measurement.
{"reaction": "[Ni(NH₃)(H₂O)₅]²⁺ + NH₃ ⇌ [Ni(NH₃)₂(H₂O)₄]²⁺ + H₂O", "what": "Binding of NH₃, to give Ni(II) with 2 × ammonia, at a net charge of +2", "ligand": {"name": "ammonia", "as_a_neutral_molecule": "NH₃", "SMILES_without_its_movable_protons,_and_with_its_donors_numbered": "[NH3:1]"}, "about": "An equilibrium in water at 25 °C and infinite dilution, of the sort that decides what wet etches, cleans and polishes dissolve and keep in solution. A complex here has one central atom, and is given in its lowest form found, with whatever number of bound waters that has. Ions and ligands are crossed to fill series, so many of these species would really precipitate, polymerise or react further, or form too slowly to be seen, and none of that is considered.", "series": ["Binding of NH₃, to give M(II) with 2 × ammonia, at a net charge of +2", "Binding of L, with a charge of 0, to give Ni(II) with 2 × L, at a net charge of +2", "Binding of NH₃, to give Ni(II) with n × ammonia, at a net charge of +2"], "method": {"solvent": "There are two models of the water, both inside a continuum. The fuller one gives each solute 12 explicit outer waters, beyond any that are bound to its centre. The other has no outer waters. The continuum has no hydrogen bonds, and hydrates small or highly charged ions too weakly, so without outer waters a reaction that neutralises charge is often too favourable by many powers of ten.", "structures": "The learned potential OrbMol-v2, with a cheap continuum and corrections from DFT, searched the number of bound waters, the donors, the protons' places, the shape and the conformation. The lowest forms were then relaxed in B3LYP-D4 by PySCF, in C-PCM water with SMD's radii, with def2-SVP on H to F, def2-TZVP on heavier atoms (less the main groups' f functions), and diffuse functions on N, chalcogens and halogens. They were ranked by their free energy in ωB97M-V, the main method, less 8 kJ/mol for each bound water, which is our estimate of its gain from outer waters. The lowest was given outer waters, as were any close second and any likely form with one or two more bound waters, which may last only among outer ones. The lowest of those was then taken, by that method and the potential's vibrations, or by DFT's own where those were in doubt. It's used in every method. The model with no outer waters uses the form from which that cluster was begun, which needn't be its own lowest. Except under its clusters, a species is described below as it is with no outer waters.", "outer_waters": "The learned potential searched about 250 arrangements of the outer waters on that form, and B3LYP-D4 relaxed the whole of the likeliest cluster in which the solute keeps its protons and ligands. Its vibrations are from one-sided differences of DFT's forces, less the potential's estimate of their anharmonic error. A solute X has the chemical potential of X(H₂O)₁₂, less that of (H₂O)₁₂ at a twelfth of the liquid's concentration. One minimum so stands for the liquid's many arrangements. Bound waters may come off as it relaxes, which leaves more than 12 outer ones, and those further ones are subtracted at water's own chemical potential. The solute's conformation isn't searched again among the waters, so it may keep an inner hydrogen bond that they would really open. A free ligand, or an ion with only water's ligands, usually has the mean of two or three independent searches. Any CCSD(T) value with outer waters is ωB97M-V's, plus what CCSD(T) changes in the reaction without them, in which each proton is for this counted as H₃O⁺ less H₂O. There is none if a species has another form among the waters.", "free_energies": "All methods share the terms for nuclear motion: a rigid rotor with B3LYP-D4's unscaled harmonic vibrations, from differences of its forces, with Grimme's free-rotor entropy for modes under about 100 cm⁻¹. Small imaginary wavenumbers, which waters' nearly free turns often give, count as real. The terms include the spin's multiplicity and the symmetry number, which for a complex and its clusters is that of its donors on the nearest ideal polyhedron, halved if it's chiral and its ligand isn't. A linear complex has the whole molecule's, if that is larger. Other forms, conformers and orbital degeneracy aren't counted. Solutes are at 1 mol/L, and water is the pure liquid.", "energies": "Final energies are single points by PySCF, in the def2-TZVPD basis with density fitting, in SMD's continuum of water at 25 °C, with SMD18's radii for Br and I and at least 2 Å for each metal. Elements past Kr have def2's scalar-relativistic core potentials, and there is no other relativity, no spin–orbit coupling and no counterpoise correction. The second continuum is C-PCM, with 1.2 times the van der Waals radii (1.32 Å for H, and at least 2.4 Å for metals) and no surface tensions. The values in a vacuum are on the same structures. There most ions with two or more negative charges don't bind their last electrons, which only the basis holds in. Open shells are unrestricted. Several fillings of the centre's open shell were tried where its levels lie close.", "water": "With outer waters, a water molecule's chemical potential is the step from (H₂O)₁₂ to (H₂O)₁₃, by the means of about 16 searches of each. Without them, it's that of one molecule in the continuum, at 55.34 mol/L.", "properties": "Charges, spins and Wiberg's bond orders are of ωB97M-V's orbitals in SMD, in intrinsic atomic orbitals that are built on the free atoms' Hartree–Fock orbitals. The frontier levels are that calculation's too, where the lowest empty one is often a diffuse state, and the dipole is about the centre of mass.", "tests": "Of 464 species that were searched again with twice the starts, 13 came out over 14 kJ/mol lower with outer waters, which is 2.5 powers of ten in a constant, and 13 as much higher. The largest fall was 25 kJ/mol. Of 925 searches of outer waters on ions that had several, 1 ended over 25 kJ/mol above their middle one, or the lower of two. Such a stray is left out, but wouldn't be noticed in a complex with a ligand, which nearly always has only one. In 189 reactions with no outer waters, ωB97M-V/def2-QZVPPD was 2.9 kJ/mol from the main method on average (4.2% of their free energies' mean size). In 189 reactions with no outer waters, ωB97M-V by Psi4 was 0.9 kJ/mol from the main method on average (1.3% of their free energies' mean size).", "runs": "The runs below include those on rival forms, whose warnings needn't apply to the forms that are used."}, "results": [{"model": "with 12 outer waters", "equation": "[Ni(NH₃)(H₂O)₅]²⁺ + NH₃ ⇌ [Ni(NH₃)₂(H₂O)₄]²⁺ + H₂O", "known_error": "Against 553 binding constants that were measured, or follow from measured constants, ωB97M-V's values with 12 outer waters were 2.5 powers of ten off on average (50% of their mean size), with a mean error of +1.8. The other methods' average misses were: PBE0-D3(BJ) 3.3, r²SCAN-D4 2.9, CCSD(T) 2.5 (on 131). Between like-charged cases that differ only in the ion or the ligand, the 2741 changes were off by 67% of their measured mean size, and 92% of the 1754 of a power of ten or more had the right sign. Within one oxidation state, the 2708 changes were off by 67% of their measured mean size, and 92% of the 1736 of a power of ten or more had the right sign. The check of ωB97M-V, whose marks were 2 powers of ten, 50% and 85%, was missed. For the 270 with a ligand that we class, like this one, as binding by one donor, the mean error was +0.3, with a standard deviation of 1.9. For the 78 with this case's charges, the mean error was +2.4, with a standard deviation of 1.8. For the 43 with this ion, the mean error was +3.4, with a standard deviation of 2.5. For the 23 with this ligand, the mean error was +1.3, with a standard deviation of 1.1.", "scatter": "Independent searches of one solute's outer waters scatter by about 6 kJ/mol, which here is a standard deviation of about 1.5 in the value.", "log₁₀ K of binding": {"ωB97M-V": 5.1, "PBE0-D3(BJ)": 4.5, "r²SCAN-D4": 4.3}, "agreement": "The 3 methods agree in sign, and span 0.8, or 16% of ωB97M-V's value. They share the structures and the model of the water, whose errors aren't in that spread."}, {"model": "with no outer waters", "equation": "[Ni(NH₃)(H₂O)₅]²⁺ + NH₃ ⇌ [Ni(NH₃)₂(H₂O)₄]²⁺ + H₂O", "known_error": "Against 553 binding constants that were measured, or follow from measured constants, ωB97M-V's values with no outer waters were 9.3 powers of ten off on average (185% of their mean size), with a mean error of +9.3. The other methods' average misses were: PBE0-D3(BJ) 10.0, r²SCAN-D4 10.1, LC-ωPBE-D3(BJ) 10.4, CCSD(T) 9.1 (on 188). Between like-charged cases that differ only in the ion or the ligand, the 2741 changes were off by 121% of their measured mean size, and 93% of the 1754 of a power of ten or more had the right sign. Within one oxidation state, the 2708 changes were off by 120% of their measured mean size, and 93% of the 1736 of a power of ten or more had the right sign. The check of ωB97M-V, whose marks were 2 powers of ten, 50% and 85%, was missed. For the 270 with a ligand that we class, like this one, as binding by one donor, the mean error was +6.9, with a standard deviation of 5.1. For the 78 with this case's charges, the mean error was +4.3, with a standard deviation of 3.5. For the 43 with this ion, the mean error was +9.3, with a standard deviation of 5.4. For the 23 with this ligand, the mean error was +3.0, with a standard deviation of 1.5.", "log₁₀ K of binding": {"ωB97M-V": 5.0, "PBE0-D3(BJ)": 5.8, "r²SCAN-D4": 5.4, "LC-ωPBE-D3(BJ)": 6.2}, "agreement": "The 4 methods agree in sign, and span 1.2, or 24% of ωB97M-V's value. They share the structures and the model of the water, whose errors aren't in that spread.", "in_another_continuum": {"ωB97M-V in C-PCM": 4.7}}], "free_energy's_parts_kJ_per_mol": {"ωB97M-V energy in a vacuum": -43.8, "ωB97M-V SMD solvation": 4.5, "B3LYP-D4 nuclear motion, with spin and symmetry": 10.5, "total with no outer waters": -28.8, "ωB97M-V change to the model with outer waters": -0.3, "total with 12 outer waters": -29.1}, "species": [{"species": "[Ni(NH₃)(H₂O)₅]²⁺", "spin": "triplet", "spins_tried": ["triplet"], "ωB97M-V_⟨S²⟩": 2.003, "coordination_number": 6, "shape": "octahedral", "opposite_each_other": ["H₂O and H₂O", "H₂O and H₂O", "H₂O and NH₃"], "bonds_to_the_centre": [{"donor": "NH₃", "B3LYP-D4_lengths_Å": [2.062], "ωB97M-V_bond_orders": [0.25]}, {"donor": "H₂O", "B3LYP-D4_lengths_Å": [2.104, 2.104, 2.107, 2.109, 2.109], "ωB97M-V_bond_orders": [0.16, 0.16, 0.16, 0.15, 0.15]}], "ωB97M-V_charges_e": {"Ni": 1.39, "NH₃": 0.15, "H₂O, on average": 0.09}, "ωB97M-V_spin_on_the_centre": 1.77, "most_positive_proton": {"on": "O", "ωB97M-V_charge_e": 0.434, "B3LYP-D4_bond_length_Å": 0.971}, "ωB97M-V_levels_eV": {"highest filled": -10.551, "lowest empty": 0.406}, "ωB97M-V_dipole_D": 5.59, "ωB97M-V_SMD_solvation_energy_kJ_per_mol": -894.4, "B3LYP-D4_zero_point_energy_kJ_per_mol": 424.2, "symmetry_number": 4, "searched": {"relaxations by the learned potential": 264, "constitutions ranked by DFT": 8, "forms that DFT began to relax": 6}, "its_clusters_with_outer_waters": [{"hydrogen_bonds_given_to_the_outer_waters": 9, "hydrogen_bonds_taken_from_them": 3, "ωB97M-V_charge_on_them_e": 0.49, "B3LYP-D4_bonds_to_the_centre_Å": {"NH₃": [2.078], "H₂O": [2.074, 2.121, 2.13, 2.132, 2.135]}, "ωB97M-V_chemical_potential_less_that_with_no_outer_waters_kJ_per_mol": -9.6}]}, {"species": "NH₃", "spin": "singlet", "most_positive_proton": {"on": "N", "ωB97M-V_charge_e": 0.304, "B3LYP-D4_bond_length_Å": 1.023}, "ωB97M-V_most_negative_donor's_charge_e": -0.91, "ωB97M-V_levels_eV": {"highest filled": -10.225, "lowest empty": 1.528}, "ωB97M-V_dipole_D": 2.06, "ωB97M-V_SMD_solvation_energy_kJ_per_mol": -13.8, "B3LYP-D4_zero_point_energy_kJ_per_mol": 88.7, "symmetry_number": 3, "searched": {"relaxations by the learned potential": 88, "constitutions ranked by DFT": 1, "forms that DFT began to relax": 1}, "its_clusters_with_outer_waters": [{"hydrogen_bonds_given_to_the_outer_waters": 0, "hydrogen_bonds_taken_from_them": 1, "ωB97M-V_charge_on_them_e": -0.11, "ωB97M-V_chemical_potential_less_that_with_no_outer_waters_kJ_per_mol": 13.4}, {"hydrogen_bonds_given_to_the_outer_waters": 0, "hydrogen_bonds_taken_from_them": 1, "ωB97M-V_charge_on_them_e": -0.12, "ωB97M-V_chemical_potential_less_that_with_no_outer_waters_kJ_per_mol": 7.4}, {"hydrogen_bonds_given_to_the_outer_waters": 1, "hydrogen_bonds_taken_from_them": 1, "ωB97M-V_charge_on_them_e": -0.1, "ωB97M-V_chemical_potential_less_that_with_no_outer_waters_kJ_per_mol": 12.0}]}, {"species": "[Ni(NH₃)₂(H₂O)₄]²⁺", "spin": "triplet", "spins_tried": ["triplet", "singlet"], "ωB97M-V_⟨S²⟩": 2.003, "coordination_number": 6, "shape": "octahedral", "opposite_each_other": ["H₂O and H₂O", "H₂O and NH₃", "H₂O and NH₃"], "bonds_to_the_centre": [{"donor": "NH₃", "B3LYP-D4_lengths_Å": [2.076, 2.077], "ωB97M-V_bond_orders": [0.24, 0.24]}, {"donor": "H₂O", "B3LYP-D4_lengths_Å": [2.126, 2.127, 2.133, 2.14], "ωB97M-V_bond_orders": [0.15, 0.15, 0.14, 0.14]}], "ωB97M-V_charges_e": {"Ni": 1.37, "NH₃, on average": 0.14, "H₂O, on average": 0.09}, "ωB97M-V_spin_on_the_centre": 1.75, "most_positive_proton": {"on": "O", "ωB97M-V_charge_e": 0.432, "B3LYP-D4_bond_length_Å": 0.971}, "ωB97M-V_levels_eV": {"highest filled": -10.132, "lowest empty": 0.459}, "ωB97M-V_dipole_D": 2.5, "ωB97M-V_SMD_solvation_energy_kJ_per_mol": -873.0, "B3LYP-D4_zero_point_energy_kJ_per_mol": 458.7, "symmetry_number": 2, "searched": {"relaxations by the learned potential": 704, "constitutions ranked by DFT": 21, "forms that DFT began to relax": 22}, "B3LYP-D4_harmonic_wavenumbers_cm⁻¹": "17i 53 72 75 95 112 116 123 129 147 150 163 167 172 181 251 255 314 326 374 391 429 437 444 447 547 555 562 582 589 597 609 620 1206 1209 1579 1583 1586 1588 1589 1590 1590 1592 3452 3454 3564 3565 3565 3567 3751 3751 3752 3754 3824 3825 3827 3828", "B3LYP-D4_atoms_Å": "Ni 0.000 0.000 0.000; N -1.835 0.762 0.606; H -1.716 1.597 1.186; H -2.431 1.034 -0.180; H -2.372 0.092 1.163; N 0.480 -0.670 1.905; H 0.480 0.091 2.589; H -0.185 -1.369 2.248; H 1.406 -1.102 1.946; O -0.368 0.706 -1.979; O 0.963 1.860 0.373; O 1.841 -0.717 -0.822; O -0.803 -1.895 -0.533; H 0.245 0.318 -2.624; H -1.256 0.524 -2.329; H 1.863 1.784 0.729; H 1.055 2.393 -0.433; H 1.954 -1.676 -0.723; H 2.634 -0.325 -0.421; H -1.290 -1.879 -1.374; H -1.425 -2.270 0.111", "its_clusters_with_outer_waters": [{"hydrogen_bonds_given_to_the_outer_waters": 10, "hydrogen_bonds_taken_from_them": 3, "ωB97M-V_charge_on_them_e": 0.4, "B3LYP-D4_bonds_to_the_centre_Å": {"NH₃": [2.083, 2.089], "H₂O": [2.13, 2.133, 2.152, 2.156]}, "ωB97M-V_chemical_potential_less_that_with_no_outer_waters_kJ_per_mol": -8.0}], "the_first_cluster's_B3LYP-D4_atoms_Å": "Ni 0.000 0.000 0.000; N -1.991 0.583 0.182; H -2.087 1.578 0.394; H -2.517 0.409 -0.678; H -2.464 0.077 0.936; N 0.265 -0.294 2.051; H -0.410 0.232 2.614; H 0.167 -1.276 2.318; H 1.196 0.002 2.353; O -0.078 0.273 -2.134; O 0.692 2.021 0.288; O 2.038 -0.478 -0.398; O -0.585 -2.038 -0.231; H 0.358 -0.497 -2.573; H -1.012 0.261 -2.462; H 1.616 1.960 0.645; H 0.802 2.451 -0.593; H 2.266 -1.428 -0.361; H 2.656 0.026 0.174; H -1.096 -2.237 -1.051; H -1.149 -2.337 0.534; O -1.706 -2.590 -2.693; H -2.052 -3.470 -2.903; H -0.806 -2.540 -3.092; O 1.797 -3.169 -0.861; H 2.014 -4.074 -0.595; H 0.896 -2.973 -0.503; O 0.924 -2.052 -3.236; H 1.484 -2.114 -4.024; H 1.390 -2.546 -2.521; O 3.850 2.789 -1.535; H 4.404 2.274 -2.141; H 2.940 2.733 -1.909; O 3.291 1.573 0.868; H 3.652 2.033 0.072; H 3.849 1.827 1.639; O 1.187 2.665 -2.322; H 0.742 3.313 -2.889; H 0.724 1.802 -2.463; O -2.687 -0.049 -2.843; H -2.980 0.230 -3.724; H -2.522 -1.018 -2.912; O -3.246 -0.632 3.016; H -4.093 -0.308 2.677; H -2.738 0.174 3.285; O -1.863 1.572 3.802; H -1.521 2.237 3.149; H -1.179 1.494 4.484; O 4.862 2.272 3.030; H 5.160 1.508 3.550; H 4.412 2.842 3.674; O -1.039 3.346 1.927; H -0.628 4.158 2.260; H -0.361 2.926 1.341; O -1.995 -2.773 1.907; H -2.480 -1.997 2.287; H -2.669 -3.451 1.755"}], "run_times": ["a search by a learned potential (OrbMol-v2, with a cheap continuum), with single points by B3LYP-D4 in C-PCM water in PySCF, 5 runs (3 to 21 atoms): 18 to 203 s each on 8 vCPUs (AMD EPYC, Intel Xeon).", "relaxation of the likeliest forms by B3LYP-D4 in C-PCM water, in PySCF, 4 runs (18 to 21 atoms): 295 to 865 s each on 8 vCPUs (AMD EPYC).", "a search by a learned potential (OrbMol-v2, with a cheap continuum), with single points and forces by B3LYP-D4 in C-PCM water in PySCF, 3 runs (20 to 21 atoms): 171 to 511 s each on 8 vCPUs (AMD EPYC).", "relaxation of the likeliest forms by B3LYP-D4 in C-PCM water, in PySCF, 2 runs (3 to 4 atoms): 17 to 23 s each on 4 vCPUs (AMD EPYC).", "vibrations by B3LYP-D4 in C-PCM water, in PySCF, 2 runs (3 to 4 atoms): 5 to 7 s each on 4 vCPUs (AMD EPYC).", "def2-TZVPD single points in PySCF, in four functionals in SMD water, and in ωB97M-V also in C-PCM and a vacuum, 13 runs (3 to 21 atoms): 11 to 644 s each on 4 vCPUs (AMD EPYC, Intel Xeon).", "vibrations by B3LYP-D4 in C-PCM water, in PySCF, 2 runs (20 to 21 atoms): 303 to 490 s each on 16 vCPUs (AMD EPYC).", "a search of outer waters by a learned potential (OrbMol-v2, with a cheap continuum), 5 runs (40 to 57 atoms): 514 to 863 s each on 32 vCPUs (AMD EPYC, Intel Xeon).", "relaxation with outer waters by B3LYP-D4 in C-PCM water, in PySCF, 5 runs (40 to 57 atoms): 252 to 1,229 s each on 16 vCPUs (AMD EPYC, Intel Xeon).", "vibrations with outer waters by B3LYP-D4 in C-PCM water, in PySCF, 9 runs (40 to 57 atoms): 763 to 2,623 s each on 32 vCPUs (AMD EPYC, Intel Xeon).", "def2-TZVPD single points in PySCF, in three functionals in SMD water, 2 runs (56 to 57 atoms): 1,495 to 1,593 s each on 16 vCPUs (AMD EPYC, Intel Xeon).", "def2-TZVPD single points in PySCF, in three functionals in SMD water, 3 runs (40 atoms): 663 to 699 s each on 8 vCPUs (AMD EPYC)."]}